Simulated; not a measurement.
{"formula": "CsLiCeS3", "space_group": "P2_1/m", "property": "refractive index and optical absorption", "method": {"name": "r²SCAN+rVV10 by independent particles, moved to HSE06's gap, without excitons, local fields, phonons or spin–orbit coupling", "program": "dft", "known_error": "In our tests on 54 crystals with direct gaps over 1.2 eV, it missed the refractive index measured below the gap by 3% on average, while Abbe numbers were about a quarter too high, and absorption near the edge was often only half the measured."}, "notes": ["r²SCAN+rVV10 misplaces the f levels of Ce, so the transitions from or to them are unreliable.", "The onsets share the error of HSE06's gap. In our three tests on gaps that end in an empty f level, HSE06 without spin–orbit coupling lay 0 to 1.1 eV above the measured optical gap.", "The remaining notes are on the crystal's structure and ground state.", "r²SCAN leaves the 4f electron of trivalent Ce at the Fermi level, which can make an insulator a metal. A partly filled 4f shell has several states in r²SCAN, and a calculation can end in one that is up to 0.1 eV per atom above the lowest.", "The gap in r²SCAN+rVV10 is typically 20 to 30% too narrow, by our tests."], "caution": "Some of these results are doubtful; see the notes after them.", "values": {"refractive_index_at_long_wavelengths": 2.21, "electronic_permittivity": 4.88, "refractive_index_at_589_nm": 2.44, "refractive_index_at_589_nm_by_polarisation": {"at 27° from a": 2.19, "along b": 2.55, "at 46° from c": 2.57}, "birefringence_at_long_wavelengths": 0.228, "birefringence_at_589_nm": 0.378, "abbe_number": null, "onset_of_direct_absorption_at_1_per_μm_eV": 2.45, "onset_above_band_gap_eV": 0.23, "onset_of_direct_absorption_at_10_per_μm_eV": 2.8, "direct_absorption_at_589_nm_per_μm": 0, "efficiency_of_an_ideal_solar_cell_0.5_μm_thick_by_direct_absorption_percent": 12.4}, "structure": {"cell": {"a": 9.105, "b": 4.166, "c": 9.547, "beta": 109.12}, "sites": [["Cs", "2e", 0.2165, 0.25, 0.2613], ["Li", "2e", 0.0783, 0.25, 0.5965], ["Ce", "2e", 0.6818, 0.25, 0.1543], ["S", "2e", 0.133, 0.25, 0.8648], ["S", "2e", 0.5233, 0.25, 0.8512], ["S", "2e", 0.8067, 0.25, 0.4445]], "relaxed_in": "r²SCAN+rVV10", "starting_structure": "a calculated one from the Alexandria database"}, "ground_state": {"method": "r²SCAN+rVV10", "program": "dft", "energy_above_hull_meV_per_atom": 18, "magnetic_order": "none"}, "notes_on_the_results": {"notes": ["Every transition is moved up by 1.03 eV, which makes the least direct gap 2.33 eV, as in HSE06. The band gap in HSE06 is 2.22 eV, and without phonons nothing is absorbed between the two.", "The transition across r²SCAN+rVV10's least direct gap, at Γ, is forbidden or nearly so: its Kane energy 2|p|²/m is under 0.01 eV. The first transition at that point whose mean Kane energy is 1 eV or more lies 2.63 eV higher.", "Some polarisation reaches 1 per μm at 2.44 eV, and at 2.59 eV all of them do, a spread of 0.15 eV. The first polarisation lies along b and the last at 23° from a, 90° apart.", "Up to 9 eV, the mean ε₂, smoothed by 0.1 eV, has peaks of 3.9 at 3.6 eV, 3.7 at 5.3 eV and 5.8 at 8.4 eV.", "The mean index rises by 0.3950 from 656 to 486 nm, for an Abbe number of 3.7, which doesn't count, since the crystal absorbs at or near those wavelengths.", "Sunlight (AM1.5G) offers 10.2 mA/cm² above the band gap of 2.22 eV, of which a film 500 nm thick on a mirror, with no reflection at its front, absorbs 7.1 by direct transitions. With only the radiative loss of a perfect absorber with that gap, a film's efficiency would be 12.4%.", "Spin–orbit coupling, which is left out, narrows the band gap by 0.08 eV, and may move the onsets by as much.", "The remaining notes are on the crystal's structure and ground state.", "Its Ce comes out tetravalent, with no moment, which is doubtful in a compound without N, O, F or Cl: in our tests Ce was trivalent in all 30 such compounds that had a gap and a measured structure, though most of their formulas ask for that. So the real crystal, if it exists, may have moments on Ce, and then a narrower gap or none, whatever the method's usual error."]}, "run_times": {"this_property": ["HSE06 single point with band energies (12 atoms, 48 k-points, bands at 4 k-points): 3.0 min on 16 vCPUs (AMD EPYC).", "r²SCAN+rVV10 single point with independent-particle optics (12 atoms, 48 k-points, 127 bands, k·p interpolation between the k-points): 49 s on 4 vCPUs (AMD EPYC).", "r²SCAN+rVV10 single point with independent-particle optics (12 atoms, 48 k-points, 1 k-point for the optics, 44 empty bands): 25 s on 4 vCPUs (AMD EPYC).", "Together these used 52 vCPU-minutes."]}}